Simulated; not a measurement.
{"title": "Dissociative adsorption, on bare W(110): MoCl₅ dissociates at its bond to Cl", "sort": "dissociative adsorption", "process": "Steps of this sort occur in chemical vapour and atomic layer deposition. These molecules and this surface are one of many combinations that were calculated for comparison, and need not be a working process.", "equation": "MoCl₅ → MoCl₄* + Cl*", "notation": "A star marks what is bound to the surface.", "surface": "bare W(110)", "molecules": ["MoCl₅, molybdenum pentachloride"], "series": [{"series": "on several surfaces: MoCl₅ dissociates at its bond to Cl", "what_changes": "the surface", "here": "bare W(110)"}, {"series": "on bare W(110): MCl₅ dissociates at its bond to Cl", "what_changes": "the central atom M", "here": "Mo"}, {"series": "on bare W(110): a precursor of Mo dissociates at its bond to Cl", "what_changes": "the rest of the precursor", "here": "MoCl₅"}, {"series": "on bare W(110): MoCl₅ loses one Cl after another, the first as it arrives from the gas", "what_changes": "the number of ligands already lost", "here": 0}], "method": {"slab": "The slab was cut from the bulk crystal, with 4 atomic layers. The lowest 2 are held at the bulk's places. The cell has r²SCAN+rVV10's own lattice constants. For this record DFT relaxed all but the 32 held atoms of the slab's 64 (W₆₄), in a periodic cell of 10.95 by 10.95 Å at 109° (1.13 nm²) that is 27.5 Å high.", "dft": "Plane-wave PAW DFT in our DFT code, with a cutoff of 510 eV (around which the plane waves fade out), a 3×3 mesh of k-points centred on Γ, Gaussian smearing of 0.2 eV and a dipole correction. Each gas is one molecule in a box, at the same cutoff. Structures were converged on r²SCAN+rVV10's own forces, to 0.03 eV/Å unless a doubt says otherwise, by our optimiser, in which a learned potential only chooses the next point. Each energy is then a single point with a search for lower electronic states, magnetic ones included. The values in rev-vdW-DF2 and RPBE are such single points on r²SCAN+rVV10's structures, and not those methods' own minima or saddles. RPBE has no dispersion term, so can put a state that dispersion binds, as it does a large adsorbed molecule, far too high.", "search": "Paths were searched with the potential PET-MAD (PET-MAD-S 1.6, learned from r²SCAN without spin), with D3(BJ) added. From 8 choices of reacting atoms it relaxed 224 poses with the bonds half made, tried to climb from 35 of them to saddles, and drove the bonds from 20 other starts, and found 28 paths, repeats included. The choices were of these sorts: over one W atom; with the molecule's Mo brought to a W atom bonded to ten W, and its Cl to a W atom bonded to ten W; with only the ligand brought to a W atom bonded to ten W. A second learned potential made 161 further searches for saddles and relaxed 200 poses of the adsorbed gas. The path that is given began as the second potential's proposal. 6 of the lowest paths were then tried in DFT. The record gives one that runs downhill from the gas if there is one, and otherwise the lowest, preferring those without side reactions. A lower path, or another reaction altogether, may exist. Any barrier between the gas and the path's start wasn't searched for in DFT.", "zero_point_terms": "They are harmonic, from the vibrations of 8 atoms at and around the reacting bonds, with all the others held. Each is for r²SCAN+rVV10's own states, and needn't suit a method whose value is between others.", "warnings": "The optimiser's points go through the program's interface for dynamics, which can warn of a trajectory's energy whenever the search jumps to an unrelated structure. A real change of electronic state at a given structure shows against its single point, and is then listed as a doubt."}, "known_errors": ["This sort of step missed our check against measurements. Against 10 barriers from the gas to the dissociation of H₂, CH₄ and NH₃ on elemental metals, derived from experiments, r²SCAN+rVV10 was off by 0.34 eV on average (55% of their mean size), and too low in 9. Of 24 differences over 0.3 eV between those cases, r²SCAN+rVV10 had the right sign in 24, and was off by 0.26 eV (35%) on average. Most of the references are for a rigid face, where ours relaxes. That of H₂ on Ru is on the way in from the gas, where ours is a later saddle. No precursor was checked.", "In 97 random steps of this kind, searched with one potential, a second search with twice the tries found a path more than 0.1 eV lower, or one with no barrier, in 16, where barriers averaged 0.9 eV. Three slower ones hadn't ended, and neither search can find a mechanism that wasn't among its routes.", "On our structures, mostly of non-metals, VASP's single points repeated 133 of r²SCAN+rVV10's barriers to 0.008 eV on average (1% of their mean size), and 159 reaction energies to 0.012 eV (1%). A finer k-mesh moved such values by under 0.01 eV on average (under 1%), and by 0.17 eV at most.", "Energies are electronic ones, extrapolated to no smearing, with no zero-point, thermal or entropy terms and no spin–orbit coupling. They hold for this slab and coverage, and the slab's size wasn't varied for this case."], "reacting_bonds": {"site_and_mechanism": "with the molecule's Mo brought to a W atom bonded to ten W, and its Cl to a W atom bonded to ten W", "bonds_to_break": ["Mo65–Cl67"], "pairs_that_the_search_drew_together": ["Mo65–W52", "Cl67–W53"]}, "outcome": "No barrier was found along this path. DFT followed it downhill to the reacted state. It starts 6.79 eV below the reactants apart, with the gas's nearest atom 2.4 Å from one of the surface's. That took a rough scan of the bonds' lengths out of a shallow minimum, which rose by no more than 0.01 eV.", "values": [{"quantity": "barrier from the path's start to its end", "definition": "No saddle was found, in r²SCAN+rVV10. The other methods didn't test that.", "eV": {"r²SCAN+rVV10": 0.0}}, {"quantity": "adsorption energy", "definition": "The energy of the path's start less that of the reactants apart. It's negative where the gas binds, before it reacts. Only places near the reacting sites were searched.", "eV": {"r²SCAN+rVV10": -6.79, "rev-vdW-DF2": -6.19, "RPBE": -4.14}, "agreement": "The slab's 2 methods with dispersion agree on the sign, and span 0.60 eV, or 9% of r²SCAN+rVV10's value. RPBE, without dispersion, has the same sign as r²SCAN+rVV10.", "zero_point_term_to_add_eV": {"r²SCAN+rVV10": 0.02}}, {"quantity": "reaction energy", "definition": "The energy of the path's end less that of the reactants apart. It's negative where the step releases energy. The product is the minimum in which this path ends, and may not be the lowest.", "eV": {"r²SCAN+rVV10": -7.04, "rev-vdW-DF2": -6.41, "RPBE": -4.33}, "agreement": "The slab's 2 methods with dispersion agree on the sign, and span 0.63 eV, or 9% of r²SCAN+rVV10's value. RPBE, without dispersion, has the same sign as r²SCAN+rVV10.", "zero_point_term_to_add_eV": {"r²SCAN+rVV10": 0.02}}, {"quantity": "reaction energy to the lowest product found", "definition": "The same equation's energy, to the lowest product of a separate search over sites and conformers, which a learned potential proposed and DFT relaxed. No path to that product was calculated. This case's series take this value. Its route or site, before it relaxed: with the molecule's Mo brought to a W atom bonded to ten W, and its Cl to a W atom bonded to ten W. In it Mo65 is bonded to Cl68, Cl70, W63, W51, Cl69, Cl66, W62 and W52; Cl67 is bonded to W53, W56 and W57.", "eV": {"r²SCAN+rVV10": -7.8, "rev-vdW-DF2": -7.11, "RPBE": -4.77}, "agreement": "The slab's 2 methods with dispersion agree on the sign, and span 0.69 eV, or 9% of r²SCAN+rVV10's value. RPBE, without dispersion, has the same sign as r²SCAN+rVV10."}], "notes": ["In rev-vdW-DF2 the atoms' moments differ much from r²SCAN+rVV10's in the path's start."], "states": {"about": "All of these are r²SCAN+rVV10's, unless a key names another method. An atom's number is its place in the cell, and a bonded neighbour is any atom within about 1.3 times the sum of the covalent radii, which at a saddle can be a mere contact. Energies count from the surface before the step, with any arriving gas far away. Atoms' moments are Hirshfeld's. Where a molecule has no bound empty level, its LUMO is a state of its box. A d band's centre is taken from 10 eV below the Fermi level to 5 eV above. The dipole is the whole cell's, and is positive where its positive end is on top.", "in_order": [{"state": "the surface before the step", "is": "a minimum", "bonded_neighbours_Å": {"W52": "10 W at 2.68 to 3.16", "W53": "10 W at 2.68 to 3.16"}, "bader_charges_e": {"W52": -0.06, "W53": -0.06}, "work_function_eV": 4.99, "d_band_centres_from_the_fermi_level_eV": {"W52": -0.2, "W53": -0.2}, "dipole_e_Å": 0.06}, {"state": "the arriving gas", "is": "a molecule of MoCl₅", "lengths_Å": {"Mo65–Cl67": 2.31}, "bonded_neighbours_Å": {"Mo65": "Cl70 2.22, Cl69 2.23, Cl66 2.24, Cl68 2.31, Cl67 2.31", "Cl67": "Mo65 2.31"}, "bader_charges_e": {"Mo65": 2.08, "Cl67": -0.46}, "moments_muB": {"molecule": 1.0, "Mo65": 0.79}, "homo_lumo_gap_eV": {"r²SCAN+rVV10": 0.49}}, {"state": "the path's start", "is": "a minimum", "energy_eV": -6.79, "lengths_Å": {"Mo65–Cl67": 2.62, "Mo65–W52": 2.74, "Cl67–W53": 3.22}, "bonded_neighbours_Å": {"W52": "Cl67 2.51, 10 W at 2.70 to 3.24, Mo65 2.74", "W53": "10 W at 2.63 to 3.14", "Mo65": "Cl70 2.37, Cl69 2.48, Cl66 2.49, Cl68 2.60, Cl67 2.62, W52 2.74, W63 2.74, W51 2.91, W64 3.21", "Cl67": "W52 2.51, W56 2.66, Mo65 2.62"}, "bader_charges_e": {"W52": 0.17, "W53": -0.01, "Mo65": 1.15, "Cl67": -0.59, "sum over the atoms from the gas": -1.73}, "moments_muB": {"cell": 0.83, "W52": -0.05, "W53": 0.0, "Mo65": 0.86, "Cl67": 0.01}, "work_function_eV": 5.63, "dipole_e_Å": -0.34, "other_bonds_since_the_reactants": "W51–Mo65, W51–Cl69, W52–Cl67, W56–Cl67, W62–Cl68, W63–Mo65, W63–Cl68, W64–Mo65 and 1 more formed"}, {"state": "the path's end", "is": "a minimum", "energy_eV": -7.04, "lengths_Å": {"Mo65–Cl67": 3.52, "Mo65–W52": 2.71, "Cl67–W53": 2.49}, "bonded_neighbours_Å": {"W52": "Cl67 2.62, 10 W at 2.67 to 3.23, Mo65 2.71", "W53": "Cl67 2.49, 10 W at 2.68 to 3.18", "Mo65": "Cl70 2.32, Cl69 2.45, Cl66 2.49, Cl68 2.53, W52 2.71, W63 2.75, W64 3.00, W51 3.10", "Cl67": "W56 2.44, W53 2.49, W52 2.62"}, "bader_charges_e": {"W52": 0.17, "W53": 0.13, "Mo65": 1.03, "Cl67": -0.6, "sum over the atoms from the gas": -1.88}, "moments_muB": {"cell": 0.87, "W52": -0.07, "W53": 0.0, "Mo65": 0.84, "Cl67": 0.01}, "work_function_eV": 5.16, "dipole_e_Å": -0.05, "other_bonds_since_the_reactants": "W51–Mo65, W51–Cl69, W52–Cl67, W56–Cl67, W62–Cl68, W63–Mo65, W63–Cl68, W64–Mo65 and 1 more formed"}]}, "structures": {"about": "Positions in Å of the reacting groups and the atoms that hold them, with the vacuum along +z. The slab is periodic in its plane, so two bonded atoms may be printed a cell apart. The minima and saddles are r²SCAN+rVV10's.", "the path's start": "W51 5.47 0.00 12.63; W52 4.58 2.62 12.66; W53 6.38 5.19 12.61; W56 7.32 2.58 12.68; W62 3.66 -2.60 12.68; W63 2.71 -0.03 12.66; W64 1.88 2.54 12.83; Mo65 3.93 1.10 14.84; Cl66 1.92 2.52 15.24; Cl67 5.79 2.93 14.83; Cl68 2.83 -1.26 14.84; Cl69 5.95 -0.32 15.00; Cl70 4.01 1.06 17.21", "the path's end": "W51 5.47 0.02 12.73; W52 4.53 2.60 12.75; W53 6.36 5.19 12.65; W56 7.38 2.56 12.63; W62 3.66 -2.59 12.69; W63 2.68 -0.05 12.62; W64 1.86 2.53 12.80; Mo65 3.59 1.23 14.88; Cl66 1.38 2.31 15.18; Cl67 6.20 3.56 14.52; Cl68 2.79 -1.18 14.85; Cl69 5.72 0.05 15.18; Cl70 4.13 2.53 16.73"}, "run_times": ["search for the step's paths with the learned potential PET-MAD and D3(BJ) (70 atoms): 1,393 s on 16 vCPUs (AMD EPYC).", "first guesses at the step's saddles with the learned potential PET-MAD and D3(BJ) (70 atoms): 290 s on 16 vCPUs (AMD EPYC).", "searches for saddles and their ends with a learned potential, and not DFT, 3 runs (70 atoms): 23 to 127 s each on one shared H100.", "turning groups about their bonds, with no energies: 3 s on 4 vCPUs (AMD EPYC).", "relaxations with a learned potential, and not DFT, 2 runs (70 atoms): 16 to 48 s each on one shared H100.", "checks of the proposed structures with the learned potential PET-MAD and D3(BJ), 2 runs (70 atoms): 18 to 103 s each on 8 vCPUs (AMD EPYC).", "r²SCAN+rVV10 relaxation in our DFT code, with the learned potential PET-MAD choosing the steps (64 atoms): 101 s on 16 vCPUs (AMD EPYC).", "r²SCAN+rVV10 single point in our DFT code, with a search for lower electronic states (64 atoms): 488 s on 16 vCPUs (AMD EPYC).", "r²SCAN+rVV10 relaxation of a molecule in our DFT code, with the learned potential PET-MAD choosing the steps (6 atoms): 71 s on 8 vCPUs (AMD EPYC).", "r²SCAN+rVV10 single point of a molecule in our DFT code, with a search for lower electronic states (6 atoms): 48 s on 8 vCPUs (AMD EPYC).", "r²SCAN+rVV10 search for saddles and their ends in our DFT code, with the learned potential PET-MAD choosing the steps (70 atoms): 30,768 s on 32 vCPUs (Intel Xeon).", "r²SCAN+rVV10 single point in our DFT code, with a search for lower electronic states, 8 runs (70 atoms): 229 to 540 s each on 32 vCPUs (AMD EPYC, Intel Xeon).", "r²SCAN+rVV10 relaxation in our DFT code, with the learned potential PET-MAD choosing the steps, 6 runs (70 atoms): 375 to 774 s each on 32 vCPUs (AMD EPYC, Intel Xeon).", "search for the lowest product with the learned potential PET-MAD and D3(BJ) (70 atoms): 135 s on 16 vCPUs (Intel Xeon).", "rev-vdW-DF2 single point in our DFT code, with a search for lower electronic states, 2 runs (64 to 70 atoms): 390 to 497 s each on 16 vCPUs (AMD EPYC).", "RPBE single point in our DFT code, with a search for lower electronic states, 2 runs (64 to 70 atoms): 322 to 463 s each on 16 vCPUs (AMD EPYC).", "rev-vdW-DF2 single point of a molecule in our DFT code, with a search for lower electronic states (6 atoms): 30 s on 8 vCPUs (AMD EPYC).", "RPBE single point of a molecule in our DFT code, with a search for lower electronic states (6 atoms): 20 s on 8 vCPUs (AMD EPYC).", "rev-vdW-DF2 single points on 2 structures in our DFT code, with a search for lower electronic states (70 atoms): 706 s on 32 vCPUs (AMD EPYC).", "RPBE single points on 2 structures in our DFT code, with a search for lower electronic states (70 atoms): 398 s on 32 vCPUs (AMD EPYC).", "r²SCAN+rVV10 force constants by finite differences in our DFT code, 2 runs (70 atoms): 2,156 to 2,205 s each on 32 vCPUs (AMD EPYC, Intel Xeon).", "r²SCAN+rVV10 force constants by finite differences in our DFT code (6 atoms): 450 s on 8 vCPUs (Intel Xeon).", "r²SCAN+rVV10 force constants by finite differences in our DFT code (64 atoms): 457 s on 16 vCPUs (AMD EPYC)."]}